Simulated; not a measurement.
{"formula": "AgCuCdSnSe4", "space_group": "I-4", "property": "plasma frequency and Fermi velocity", "method": {"name": "r²SCAN+rVV10", "program": "The DFT code and BoltzTraP2 26.3.1", "known_error": "In our tests on 28 metals, its plasma frequencies missed the measured ones by 13% in the median and were mostly too high, most of all in the magnets Fe and FeSn, at 1.7 and 2.6 times the measured."}, "notes": ["The remaining notes are on the crystal's structure and ground state.", "r²SCAN+rVV10 puts Cu's and Ag's filled d levels too high, so such a compound's gap is typically 0.6 to 1.1 eV too narrow, and can close."], "caution": "Some of these results are doubtful; see the notes after them.", "values": {"plasma_frequency_eV": null, "rms_fermi_velocity_1e5_m_per_s": null, "resistivity_times_mean_free_path_1e-16_ohm_m2": null}, "structure": {"cell": {"a": 5.825, "c": 12.164}, "sites": [["Ag", "2a", 0, 0, 0], ["Cu", "2c", 0, 0.5, 0.25], ["Cd", "2b", 0, 0, 0.5], ["Sn", "2d", 0, 0.5, 0.75], ["Se", "8g", 0.2363, 0.2598, 0.1341]], "relaxed_in": "r²SCAN+rVV10", "starting_structure": "a calculated one from the Open Quantum Materials Database"}, "ground_state": {"method": "r²SCAN+rVV10", "program": "dft", "energy_above_hull_meV_per_atom": 24, "magnetic_order": "none"}, "notes_on_the_results": {"notes": ["BoltzTraP2 interpolated the bands from 2795 irreducible k-points. The sums over the Fermi surface are at 300 K, without spin–orbit coupling. The plasma frequency is Drude's, unscreened. All electrons are taken to have one mean free path λ, which isn't calculated. Correlations that make electrons heavier are left out. The figures below failed a check, so they are only a guide, and aren't given as values.", "The plasma frequency is 0.18 eV in the ab plane and 0.16 along c, with a root mean square of 0.17. The root-mean-square velocity is 4.60 × 10⁵ m/s.", "The resistivity times λ is 9700 × 10⁻¹⁶ Ω m² in the ab plane and 12000 along c, with a harmonic mean of 10000. A product of over 999 isn't given as a value, since it is only rough, and the k-mesh's noise can make it far too low.", "With under 0.02 states per eV and atom at the Fermi level the sums are unsure, since the k-meshes may miss or misjudge such small pockets of carriers. The valence and conduction bands overlap by next to nothing, if at all, so the number of carriers depends strongly on the temperature.", "These figures aren't quite converged: between the two densest k-meshes that were used, the lowest, the middle and the highest plasma frequency differ by 0.02, 0.01 and 0.01 eV, and their root mean square by 6%.", "A plasma frequency under 0.2 eV may be mostly the k-mesh's noise.", "These figures fail our check of the slopes at some points, where the interpolated ones are about 16% too steep."]}, "run_times": {"this_property": ["r²SCAN+rVV10 single point with band energies, 10 runs (8 atoms, 245 k-points): from 23 s (bands at 67 k-points) to 3.1 min (bands at 1,397 k-points) on 16 vCPUs, summing to 12 min.", "BoltzTraP2, band interpolation and Boltzmann transport, 5 runs (8 atoms, 4 bands): from 3 s (67 irreducible k-points) to 40 s (2,795 irreducible k-points) on 4 vCPUs (Intel Xeon), summing to 56 s.", "Together these used 3.3 vCPU-hours."]}}